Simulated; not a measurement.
{"formula": "Li5ReN4", "space_group": "Pmmn", "property": "Bader charges", "method": {"name": "r²SCAN, with Bader's analysis of the density", "program": "our DFT code", "known_error": "In our tests on over 100 crystals, our DFT code's and VASP's mean charges of an element differed by 0.01 e in the median, and by about 0.3 e at most, in perchlorates, where our DFT code's match a calculation with all the electrons."}, "notes": ["A Bader charge is not an oxidation state: in a salt it's usually smaller, and in an alloy it also counts how the atoms share the space.", "Our own script averages the atoms' charges, and gives any maximum of the density on a bond between two like atoms of a non-metal or metalloid to those atoms.", "The values leave out spin–orbit coupling.", "The remaining notes are on the crystal's structure and ground state.", "The gap in r²SCAN is typically 20 to 30% too narrow, by our tests."], "values": {"mean_charges_e": {"Li": 0.88, "Re": 2.18, "N": -1.64}, "mean_basin_volumes_Å3": {"Li": 3.2, "Re": 13.1, "N": 19.6}}, "structure": {"origin_choice": 2, "cell": {"a": 6.602, "b": 6.683, "c": 4.866}, "sites": [["Li", "2a", 0.25, 0.25, 0.1983], ["Li", "8g", 0.0127, 0.5514, 0.2553], ["Re", "2b", 0.25, 0.75, 0.7775], ["N", "4e", 0.25, 0.5219, 0.9815], ["N", "4f", 0.5204, 0.25, 0.427]], "relaxed_in": "r²SCAN", "starting_structure": "a calculated one from the Materials Project"}, "ground_state": {"method": "r²SCAN", "program": "our DFT code", "energy_above_hull_meV_per_atom": 0, "magnetic_order": "none"}, "run_times": {"this_property": ["Our DFT code, r²SCAN single point with Bader charges (20 atoms, 200 k-points): 22 s on 4 vCPUs (AMD EPYC)."]}}